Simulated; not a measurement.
{"formula": "CaAg2Si2", "space_group": "I4/mmm", "property": "relaxed structure and formation energy", "method": {"name": "r²SCAN", "program": "dft", "known_error": "On alloys and other crystals with few anions or none in our tests, it missed measured formation enthalpies by 0.05 eV per atom and volumes by 1.5% on average. Its competing phases and elements may have used any of our builds. Put on one zero, their energies agreed within 0.13 meV per atom in nine of ten, but about one magnetic run in fifty ended in another state."}, "notes": ["A learned potential took the relaxation's first steps, and DFT finished it. No distortion of lower symmetry was looked for, except any that an order of spins or orbitals brings, so the crystal may be unstable against one.", "The hull is built from a list of measured and predicted phases of these elements, in the same method. Most of those were relaxed by a learned potential and then loosely by DFT, which in a few left the potential's cell as it was.", "In our tests the cohesive energies of 22 transition metals missed by 0.4 eV per atom on average, and a compound carries its elements' errors in proportion.", "The states at the Fermi level are averaged over about 0.1 eV.", "The formation energy is relative to fcc Ca, fcc Ag and diamond Si.", "Our list of phases has no other structure of this formula, so none was compared."], "structure": {"cell": {"a": 4.251, "c": 10.55}, "sites": [["Ca", "2a", 0, 0, 0], ["Ag", "4d", 0, 0.5, 0.25], ["Si", "4e", 0, 0, 0.3918]], "relaxed_in": "r²SCAN", "before_relaxation": {"source": "a calculated one from the Open Quantum Materials Database", "space_group": "I4/mmm", "cell": {"a": 4.247, "c": 10.567}, "sites": [["Ca", "2a", 0, 0, 0], ["Ag", "4d", 0, 0.5, 0.25], ["Si", "4e", 0, 0, 0.3921]]}}, "values": {"formation_energy_eV_per_atom": -0.3, "energy_above_hull_meV_per_atom": 10, "cohesive_energy_eV_per_atom": 3.73, "band_gap_eV": 0.0, "states_at_fermi_level_per_eV_per_atom": 0.26, "unenhanced_sommerfeld_coefficient_mJ_per_K2_per_mol_of_atoms": 0.62, "density_g_per_cm3": 5.43, "volume_Å3_per_atom": 19.06, "magnetic_order": "none", "dimensions_of_bonding": 3, "is_polar": false, "nearest_neighbours_Å": {"Si–Si": 2.28, "Ag–Si": 2.6, "Ca–Si": 3.22}, "neighbours": {"Ca": "8 Si at 3.22 Å and 8 Ag at 3.39 Å", "Ag": "4 Si at 2.60 Å, 4 Ag at 3.01 Å and 4 Ca at 3.39 Å", "Si": "1 Si at 2.28 Å, 4 Ag at 2.60 Å and 4 Ca at 3.22 Å"}, "lowest_mixture_of_other_formulas": [{"formula": "Ca2AgSi3", "space_group": "Fmmm", "share_of_atoms": 0.6, "formation_energy_eV_per_atom": -0.516, "structure_is_from": "the Materials Project"}, {"formula": "Ag", "share_of_atoms": 0.3}, {"formula": "Si", "share_of_atoms": 0.1}], "energy_above_that_mixture_meV_per_atom": 10}, "notes_on_the_results": {"notes": ["The relaxed crystal is itself among the listed phases, one built by analogy with a form of CaAu₂Si₂.", "No lower state came from starting with parallel spins."]}, "run_times": {"relaxation_and_ground_state": ["r²SCAN single point, 5 runs (5 atoms): from 6 s (128 k-points, spin-polarised) to 10 s (972 k-points) on 4 vCPUs (AMD EPYC), summing to 41 s.", "r²SCAN relaxation, 2 runs (5 atoms, 4 steps): 12 s (400 k-points) and 17 s (972 k-points) on 4 vCPUs (AMD EPYC).", "r²SCAN single point with band energies (5 atoms, 512 k-points, bands at 210 k-points): 17 s on 4 vCPUs (AMD EPYC).", "Together these used 5.8 vCPU-minutes."]}}